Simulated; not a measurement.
{"fragment": "MoBr4", "formula": "MoBr4", "face": "β-Mo₂N(001)", "about": "Part of a network of reactions for the thermal atomic layer deposition of Mo2N on itself. The slab was cut from the crystal at rev-vdW-DF2's lattice (a = 4.244, c = 7.987 Å), and is 10.3 Å thick, with its lowest 67% of atoms held and Mo and N outermost. In rev-vdW-DF2 it had the lowest surface energy of 12 endings with the film's own formula, of 8 low-index faces that aren't polar, each in its smallest cell. In rev-vdW-DF2's tests of this slab with Cl, CO and an adatom, a finer k-mesh than the energies' moved an energy of adsorption by up to 0.03 eV (1.3%), a wider cell (where the site was the same) by 0.01 eV (0.4%), and more held layers by 0.01 eV (0.6%), where the percentages are of those energies' mean size. In rev-vdW-DF2 3.5% of the bulk crystal's phonon modes are imaginary, down to 125i cm⁻¹, so it may distort, though this slab didn't. By that functional's static energies this ending would take up more N wherever the film is stable, so a lone fragment here binds to a face that would probably be partly covered. Vibrations are taken on a rigid slab, so by the reduced mass the stretch of a bond to one of its N, other than H's, can be a quarter or more too low. The film is taken to be this form of the crystal, though it may grow in another, or be amorphous.", "method": "Plane-wave PAW DFT. rev-vdW-DF2 made the structures and vibrations, from starts that learned potentials proposed, and r²SCAN+rVV10, optB88-vdW and RPBE are single points on those structures. optB88-vdW is close kin to rev-vdW-DF2, so their agreement shows little, and RPBE has no dispersion, so it binds large fragments too weakly. A star marks what is adsorbed. Each fragment is alone in its cell on a clean face, where a film that grows is crowded and rough. Energies are electronic, with no zero-point energy unless they say so. The slab is Mo72N36, with its lowest 72 atoms held, in a cell of 1.08 nm² by 25 Å, with a dipole correction. Its k-mesh is 2×2 shifted for structures and 3×3 shifted for energies, which are extrapolated from a Gaussian smearing of 0.2 eV. Each energy had a search for lower electronic states. rev-vdW-DF2's also tested for a magnet, and the other methods have spin only where it found one. Free molecules and solids were relaxed in rev-vdW-DF2 too, in cells and meshes of their own, and each method has one cutoff for them and the slab. Atoms count as bonded within 1.22 times the sum of their covalent radii plus 0.1 Å, and hollows of different stacking aren't told apart. Wavenumbers are with the slab held still, so by the reduced mass the stretch of a bond to one of its atoms is too low, by up to about half where that atom is much the lighter.", "search": "The learned potential PET-MAD relaxed 112 starts, which were made by bringing the free molecule down onto the face, and as that could put its centre on the slab, 72 more that were docked. It then tried 96 changes to the lowest. Another learned potential relaxed 144 more starts. DFT relaxed 2 of the proposed structures.", "known_errors": ["Against 9 binding energies of H, O and small molecules on Ru, Rh and Ir, derived from measurements, the mean absolute error was 0.33 eV (29% of the mean size) in rev-vdW-DF2, 0.49 (43%) in r²SCAN+rVV10, 0.33 (29%) in optB88-vdW and 0.29 (25%) in RPBE. In rev-vdW-DF2, all of them were too strong. RPBE's error is mostly that of NH₃ and two alkanes, which it binds too weakly or not at all. In rev-vdW-DF2, 7 differences between them of over 0.2 eV (0.61 on average) were 25% off, and 100% had the right sign. So rev-vdW-DF2 missed our pass mark (0.2 eV and 25%, with differences under 50% off and 85% right in sign). Trends between faces are barely tested. No measured case had a halogen, a precursor or a large ligand, or was on Mo or a compound.", "In all 26 whole reactions that were checked against tabulated enthalpies (of metal halides, carbonyls and RuO₄), all four methods put the way from the gaseous precursor to the film too far uphill, by a mean 1.6 to 1.9 eV a molecule (47% to 57% of the mean size). Their spread doesn't show this error, and how it's shared among the steps is unknown.", "A random 75 early fragments were searched again, about three times as hard and from another seed. In rev-vdW-DF2 that found a state over 0.1 eV lower (3% of a mean formation energy) in 6 of them, by at most 0.8 eV. The larger ones among them had had about 50 to 65 starts on PET-MAD, where later ones have 112."], "first_starts_that_became_something_else_on_PET-MAD": {"MoBr3* + Br*": 44, "MoBr2* + 2 Br*": 42, "MoBr* + 3 Br*": 3}, "adsorption_energy_eV": {"reaction": "MoBr4(g) → MoBr4*", "unpaired_electrons_in_the_gas": 2, "rev-vdW-DF2": -6.08, "r²SCAN+rVV10": -6.69, "optB88-vdW": -6.2, "RPBE": -3.95, "range": "2.74 eV, 48% of their mean size (0.61 eV without RPBE)", "signs": "agree"}, "formation_energy_eV": {"reaction": "Mo(solid) + 4 HBr(g) → MoBr4* + 2 H2(g)", "rev-vdW-DF2": -6.9, "r²SCAN+rVV10": -7.92, "optB88-vdW": -7.37, "RPBE": -4.99, "range": "2.93 eV, 43% of their mean size (1.02 eV without RPBE)", "signs": "agree"}, "desorption": {"about": "Whole, by detailed balance with an ideal gas, assuming that every collision sticks with no barrier, on 15 sites a nm². It may react sooner. The adsorbate's atoms vibrate harmonically on a rigid slab, with imaginary modes and those under 50 cm⁻¹ raised to that, which understates the entropy of what is loosely bound.", "°C": [200, 300, 400], "rev-vdW-DF2_zero_point_change_on_adsorbing_eV": 0.03, "free_energy_of_adsorption_at_10_Pa_eV": {"rev-vdW-DF2": [-4.56, -4.26, -3.96], "r²SCAN+rVV10": [-5.17, -4.87, -4.57], "optB88-vdW": [-4.68, -4.38, -4.08], "RPBE": [-2.43, -2.13, -1.83]}, "log10_rate_constant_per_s": {"rev-vdW-DF2": [-45.0, -33.9, -26.1], "r²SCAN+rVV10": [-51.5, -39.3, -30.7], "optB88-vdW": [-46.3, -34.9, -27.0], "RPBE": [-22.3, -15.2, -10.2], "range": [29.2, 24.1, 20.5], "range_without_RPBE": [6.5, 5.4, 4.6]}}, "in_rev-vdW-DF2": {"bonded": "Mo to 1 Mo; Br to 1 Mo (×4)", "bonds_to_the_slab_Å": {"Mo1–Mo(s)": [2.22], "Br2–Mo(s)": [2.65], "Br3–Mo(s)": [2.65], "Br4–Mo(s)": [2.65], "Br5–Mo(s)": [2.65]}, "own_bonds_Å": {"Mo1–Br2": 2.62, "Mo1–Br3": 2.63, "Mo1–Br4": 2.62, "Mo1–Br5": 2.63}, "bader_charge_e": -1.12, "bader_charges_e": {"Mo1": 0.92, "Br2": -0.51, "Br3": -0.51, "Br4": -0.51, "Br5": -0.51}, "work_function_eV": {"clean": 4.15, "with_it": 4.66}, "d_band_centre_of_the_bonded_atoms_when_clean_eV": -0.33, "moment_of_the_cell_μB": 0.94, "largest_move_of_a_slab_atom_Å": 0.3, "wavenumbers_cm-1": "36 41 54 79 81 93 129 136 138 140 147 153 204 214 238", "poses_and_their_eV_above_it_on_the_structures_mesh": [["Mo to 1 Mo; Br to 1 Mo (×4)", 0.0], ["Mo to 4 Mo; Br to 1 Mo (×4)", 0.25]], "structure_Å": "Mo1 0.00 0.00 2.03; Br2 2.59 0.03 2.40; Br3 0.03 -2.60 2.39; Br4 -2.59 -0.03 2.40; Br5 -0.03 2.60 2.40; Mo(s) 0.00 0.00 -0.19; Mo(s) 3.01 0.06 -0.22; Mo(s) -0.06 -3.02 -0.22; Mo(s) -3.02 -0.07 -0.22; Mo(s) 0.06 3.01 -0.22"}, "doubts": ["Some of these results are doubtful; see the notes after them."], "notes_on_the_results": {"doubts": ["It has a moment in r²SCAN+rVV10 that differs from rev-vdW-DF2's by over 2 μB, so that energy may include the slab's own magnetism."]}, "run_times": ["a search for a fragment's poses with the learned potential PET-MAD (113 atoms): 1,247 s on 16 vCPUs (AMD EPYC).", "relaxations with a learned potential, and not DFT (113 atoms): 25 s on one shared H100.", "rev-vdW-DF2 relaxation of a slab, 3 runs (108 to 113 atoms): 56 to 437 s each on 16 vCPUs (AMD EPYC, Intel Xeon).", "rev-vdW-DF2 single point on a slab, with a search for lower electronic states, 2 runs (108 atoms): 35 to 473 s each on 16 vCPUs (AMD EPYC, Intel Xeon).", "r²SCAN+rVV10 single point on a slab, with a search for lower electronic states (108 atoms): 332 s on 16 vCPUs (Intel Xeon).", "optB88-vdW single point on a slab, with a search for lower electronic states (108 atoms): 247 s on 16 vCPUs (Intel Xeon).", "RPBE single point on a slab, with a search for lower electronic states (108 atoms): 180 s on 16 vCPUs (Intel Xeon).", "rev-vdW-DF2 single point on a slab, with a search for lower electronic states (113 atoms): 490 s on 32 vCPUs (AMD EPYC).", "rev-vdW-DF2 force constants of an adsorbate by finite differences in the DFT code (113 atoms): 1,858 s on 16 vCPUs (Intel Xeon).", "r²SCAN+rVV10 single point on a slab, with a search for lower electronic states (113 atoms): 708 s on 32 vCPUs (AMD EPYC).", "optB88-vdW single point on a slab, with a search for lower electronic states (113 atoms): 411 s on 32 vCPUs (Intel Xeon).", "RPBE single point on a slab, with a search for lower electronic states (113 atoms): 608 s on 32 vCPUs (AMD EPYC)."]}